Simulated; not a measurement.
{"formula": "La2Ni4AgSi3", "space_group": "P-4m2", "property": "optical response and colour of a metal", "method": {"name": "r²SCAN", "program": "dft", "known_error": "In our tests on 21 metals, its reflectance near 633 nm missed the measured one by 4 percentage points in the median, but by 19 to 28 in copper, TiN and AuAl₂, and in an earlier test by 38 in VN."}, "notes": ["The spectrum is that of independent particles, without local fields or spin–orbit coupling. The free electrons' damping isn't calculated, but taken as 0.1 eV. The transitions between bands are smeared by 0.1 eV, and their lifetimes, which would smooth peaks and dips, are left out.", "A reflectance is a flat surface's at normal incidence, and the colour is that of its mirror reflection in daylight. They and ε are means over polarisations. The film is free-standing and has that mean ε, and the sunlight is AM1.5G. The sphere is far smaller than the wavelength, and a value for a range is a mean over photon energy.", "r²SCAN misplaces the f levels of La, so the transitions from or to them are unreliable.", "The lowest plasmon is taken as the first energy at which ε₁ rises through zero with an ε₂ under 2, or under 5 if that zero is sharp. The strongest peak of energy loss can lie far higher. Over 8 eV ε₁ often grazes zero, so the plasmon can be many eV wide, and another zero could have counted. Its energy hasn't been tested against measurement."], "values": {"unscreened_plasma_energy_of_free_electrons_eV": 4.01, "least_unscreened_plasma_energy_over_polarisations_eV": 2.84, "polarisation_of_plasmon_and_onset": "across c", "lowest_plasmon_eV": 14.36, "interband_onset_eV": null, "reflectance_percent": {"450 nm": 44, "550 nm": 52, "633 nm": 52, "650 nm": 51}, "permittivity_at_633_nm": {"ε1": 0.06, "ε2": 18}, "interband_ε2": {"0.5 eV": 74, "0.75 eV": 34, "1 eV": 23, "1.25 eV": 19, "1.5 eV": 16, "2 eV": 17, "3 eV": 10, "5 eV": 8.5}, "colour_CIELAB": {"L*": 77, "a*": -2, "b*": 8, "C*": 8}, "sunlight_absorbed_by_an_opaque_piece_percent": 43, "daylight_through_a_10_nm_film_percent": 29, "width_of_hyperbolic_range_eV": 0.0, "absorption_of_a_small_sphere_in_water_um2_per_um3": {"400 to 700 nm": 20, "700 to 1350 nm": 7.3}, "mean_interband_ε2_from_800_to_2500_nm": 29}, "structure": {"cell": {"a": 4.166, "c": 9.631}, "sites": [["La", "2g", 0, 0.5, 0.246], ["Ni", "1a", 0, 0, 0], ["Ni", "1b", 0.5, 0.5, 0], ["Ni", "2g", 0, 0.5, 0.6423], ["Ag", "1c", 0.5, 0.5, 0.5], ["Si", "1d", 0, 0, 0.5], ["Si", "2g", 0, 0.5, 0.8833]], "relaxed_in": "r²SCAN", "starting_structure": "a guess, made by putting other elements into a known structure and scaling its cell"}, "ground_state": {"method": "r²SCAN", "program": "dft", "energy_above_hull_meV_per_atom": 84, "magnetic_order": "none"}, "notes_on_the_results": {"notes": ["The free electrons' plasma energy is 4.01 eV (4.5 across c and 2.8 along c). The plasmon is given for light polarised across c, where the crystal conducts best. That polarisation's ε₁ first rises through zero at 1.51 eV, but with an ε₂ of 17 that is too damped to count as a plasmon. The lowest zero that is sharp, or has little loss, is the plasmon at 14.36 eV.", "Up to 8 eV, the mean ε₂ of the transitions between bands has local peaks of 9.5 at 4.8 eV and 7.5 at 7.1 eV. For light polarised across c, the ε₂ of the transitions between bands is already over 1 at 0.3 eV, the lowest energy that is looked at, so no onset is given. A clear window, in which it stays under 1 just above the plasmon, is looked for only where the plasmon lies under 5 eV.", "At 633 nm, by axis, ε is 2.3 + 18i across c and −4.4 + 16i along c. Depending on the polarisation, it reflects 50% across c and 56% along c, a contrast of 6 points.", "The absorption of a small sphere of it in water has no strong, clear peak between 0.5 and 5 eV, but rises to 57 μm² per μm³ by 5 eV. The sphere's plasmon needs ε₁ near −3.5 and a small ε₂.", "From 2.61 eV to 3.65 eV, ε₁ is negative for one polarisation and positive for another, and that is the widest of several such stretches. But to count as hyperbolic it has to be larger in size than ε₂ in both, and no such range is 0.05 eV wide. Within that stretch it comes nearest at 2.84 eV, where ε is −1.3 + 11i across c and 1.3 + 10i along c."]}, "run_times": {"this_property": ["r²SCAN single point with independent-particle optics (10 atoms, 384 k-points, 192-point k-mesh for the optics, 160 bands, k·p interpolation between the k-points): 84 s on 4 vCPUs (AMD EPYC)."]}}